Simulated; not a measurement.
{"formula": "C10H12MnN2O6", "space_group": "C2/c", "property": "orbital make-up of the electronic states", "method": {"name": "r²SCAN+rVV10, with Löwdin's projections of the states", "program": "our DFT code", "known_error": "In our tests on 61 crystals, our DFT code and VASP agreed within 0.05 eV on a centre and 1 point on a share nine times in ten, but another choice of orbitals often changes a share by 10 to 60% of itself, and typically moves a centre by 0.1 eV, or by 0.3 for an early metal's d and 0.7 for a metal's p."}, "notes": ["Our DFT code projects the states on free atoms' orbitals, made orthogonal by Löwdin's method, and our own script averages over energy, so counts and shares are approximate.", "A shell's centre is the mean energy of the middle 80% of its filled states, over all its element's atoms, and its marks are the means around their 10% and 90% points. Its count includes its share of the bonds, so a formally empty shell has one too.", "Energies are from the valence-band top, and states are counted down to −12 eV. A shell may have gaps between its marks, so its centre is a mean and needn't be a level. Weight in a distant band can pull a mark far out, and the centre too.", "The shares of the highest filled and the lowest empty state are means over any states that are degenerate with them. Those within 0.3 eV can differ, since a flatter band nearby can outweigh that state.", "The rest of the states lies in shells that aren't named, such as most elements' outer s, or in no orbital, as between the atoms. Most metals' empty p shells aren't projected on, so their neighbours' counts and shares take in part of that weight.", "The remaining notes are on the crystal's structure and ground state.", "Without a U, the gap in r²SCAN+rVV10 of a compound with moments on an open d shell can be several times too narrow.", "r²SCAN+rVV10 can choose the wrong magnetic order, or give one to a crystal that really has none."], "caution": "Some of these results are doubtful; see the notes after them.", "structure": {"cell": {"a": 12.661, "b": 9.794, "c": 8.248, "beta": 91.51}, "sites": [["N", "8f", 0.1247, 0.1904, 0.385], ["H", "8f", 0.0753, 0.387, 0.1339], ["H", "8f", 0.0891, 0.51, 0.386], ["H", "8f", 0.112, 0.0964, 0.4342], ["H", "8f", 0.213, 0.4131, 0.133], ["H", "8f", 0.2216, 0.4592, 0.4174], ["H", "8f", 0.2509, 0.1912, 0.2244], ["Mn", "4e", 0, 0.8488, 0.25], ["C", "8f", 0.116, 0.1243, 0.0938], ["C", "8f", 0.1139, 0.3034, 0.4739], ["C", "8f", 0.1439, 0.4251, 0.373], ["C", "8f", 0.1493, 0.3688, 0.201], ["C", "8f", 0.166, 0.215, 0.2243], ["O", "8f", 0.0856, 0.3071, 0.6175], ["O", "8f", 0.0906, 0.0043, 0.1334], ["O", "8f", 0.1108, 0.1712, 0.9523]], "relaxed_in": "r²SCAN+rVV10", "starting_structure": "a measured one from the Crystallography Open Database"}, "values": {"filled_shells": {"N 2p": {"electrons_per_atom": 3.7, "centre_eV": -6.56, "lower_mark_eV": -10.8, "upper_mark_eV": -1.9}, "H 1s": {"electrons_per_atom": 0.7, "centre_eV": -6.67, "lower_mark_eV": -11.2, "upper_mark_eV": -3.4}, "Mn 3d": {"electrons_per_atom": 5.2, "centre_eV": -1.44, "lower_mark_eV": -4.6, "upper_mark_eV": 0.0}, "C 2p": {"electrons_per_atom": 2.5, "centre_eV": -6.37, "lower_mark_eV": -10.1, "upper_mark_eV": -3.5}, "O 2p": {"electrons_per_atom": 4.8, "centre_eV": -4.61, "lower_mark_eV": -8.5, "upper_mark_eV": -1.9}}, "shares_within_0.3_eV_of_the_valence_band_top_percent": {"Mn 3d": 66, "O 2p": 23, "C 2p": 4, "N 2p": 1, "the rest": 5}, "shares_within_0.3_eV_of_the_conduction_band_bottom_percent": {"C 2p": 37, "Mn 3d": 30, "O 2p": 15, "N 2p": 5, "H 1s": 5, "the rest": 8}, "shares_of_the_highest_filled_state_percent": {"Mn 3d": 64, "O 2p": 25, "C 2p": 5, "N 2p": 1, "the rest": 5}, "shares_of_the_lowest_empty_state_percent": {"C 2p": 36, "Mn 3d": 24, "O 2p": 16, "H 1s": 8, "N 2p": 4, "the rest": 11}}, "ground_state": {"method": "r²SCAN+rVV10", "program": "our DFT code", "energy_above_hull_meV_per_atom": 132, "magnetic_order": "antiferromagnetic"}, "notes_on_the_results": {"notes": ["What a shell has below the lowest energy that is counted, as in the 2s bands of N, O and F, is left out, so its count can be short. That limit may run through a band here, so the marks and centres of N 2p, H 1s and C 2p may depend on it.", "The remaining notes are on the crystal's structure and ground state.", "Its volume ends 6% smaller than in the measured structure from which it began. The calculation leaves out thermal and zero-point expansion."]}, "run_times": {"this_property": ["Our DFT code, r²SCAN+rVV10 single point with density of states (62 atoms, 48 k-points, 7×7×7 k-mesh for the density of states, spin-polarised): 5.6 min on 16 vCPUs (AMD EPYC)."]}}